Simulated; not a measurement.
{"formula": "MgCdSe2", "space_group": "P3m1", "property": "band gap under pressure", "method": {"name": "r²SCAN+rVV10, from cells of slightly less and more volume with the shape and atoms relaxed, at 0 K", "program": "dft", "known_error": "In our tests of r²SCAN on nine mostly stiff crystals without moments, the gap's dE/d ln V was on average 1.0 eV from the measured one and its dE/dP 7 meV per GPa, though a soft crystal's error per GPa can be many times that."}, "notes": ["The remaining notes are on the crystal's structure and ground state.", "The gap in r²SCAN+rVV10 is typically 20 to 30% too narrow, by our tests."], "structure": {"cell": {"a": 4.262, "c": 6.922}, "sites": [["Mg", "1a", 0, 0, 0], ["Cd", "1b", "1/3", "2/3", 0.4932], ["Se", "1a", 0, 0, 0.6285], ["Se", "1b", "1/3", "2/3", 0.1111]], "relaxed_in": "r²SCAN+rVV10", "starting_structure": "a calculated one from the Open Quantum Materials Database"}, "values": {"gap_slope_with_pressure_meV_per_GPa": 55.4, "gap_slope_with_log_volume_eV": -2.88, "least_direct_gap_slope_with_log_volume_eV": -2.88, "hydrostatic_bulk_modulus_GPa": 52.0}, "ground_state": {"method": "r²SCAN+rVV10", "program": "dft", "energy_above_hull_meV_per_atom": 13, "band_gap_eV": 1.9, "magnetic_order": "none"}, "notes_on_the_results": {"notes": ["With 2% less and more volume (steps of 0.02 in ln V), and the shape and atoms relaxed, the pressure changes by +1.08 and −1.00 GPa, which is a bulk modulus of 52.0 GPa. Each 1% of volume changes a by 0.34% and c by 0.32%.", "The r²SCAN+rVV10 gap changes by +58 meV when squeezed and by −58 meV when stretched, so dE/d ln V is −2.88 eV and dE/dP is 55.4 meV per GPa.", "The gap stays direct, so the least direct gap has nearly the same slope."]}, "run_times": {"this_property": ["r²SCAN+rVV10 relaxation in a fixed cell, 5 runs (4 atoms, 450 k-points): from 17 s (2 steps) to 29 s (4 steps) on 4 vCPUs (AMD EPYC), summing to 1.9 min.", "r²SCAN+rVV10 single point with band energies, 3 runs (4 atoms, bands at 46 k-points): from 8 s (108 k-points) to 12 s (144 k-points) on 4 vCPUs (AMD EPYC), summing to 29 s.", "Together these used 9.3 vCPU-minutes."]}}